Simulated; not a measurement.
{"formula": "ScNbS4", "space_group": "C2/m", "property": "Seebeck coefficient against doping and temperature", "of": {"carriers": "electrons"}, "method": {"name": "Boltzmann equation at a constant relaxation time, on r²SCAN's bands with spin–orbit coupling and without rVV10", "program": "The DFT code and BoltzTraP2 26.3.1", "known_error": "In our tests on six undoped semimetals at 300 K, it had the wrong sign in four, and missed the measured coefficients by 9 to 177 μV/K. In later tests with the DFT code on ScAs and WSi₂, whose bands overlap by over 1 eV, it had the right signs, and missed their small coefficients by up to 7 μV/K. In our tests on 18 doped crystals with gaps under 1 eV in r²SCAN, it missed 76 measured coefficients by 24 μV/K in the median, and nine in ten by under 100."}, "notes": ["BoltzTraP2 interpolated the bands from 516 k-points that symmetry leaves distinct, and misses further points near the edges by about 1 meV.", "The undoped values hang on the gap, and the coefficient above all on the assumption that electrons and holes have the same relaxation time.", "Each mass is that of one parabolic band with as many electrons and the same conductivity or Seebeck coefficient. Those are of the electrons alone, and count the undoped crystal's own among them.", "While one sign of carrier conducts, the coefficient depends on how the relaxation time changes with energy, and not on its length. The second set of values has scattering in proportion to the density of states, which in doped crystals missed measurements by more, nearly always falling short, and sometimes had the wrong sign.", "Doping only moves the Fermi level in the static crystal's bands, which is crude at 10²¹ per cm³. Phonon drag and polarons are left out, and whether the crystal can be so doped or so heated isn't calculated."], "caution": "Some of these results are doubtful; see the notes after them.", "values": {"net_doping_per_cm3": [1e+18, 1e+19, 1e+20, 1e+21], "seebeck_coefficient_microvolt_per_K": {"300 K": [-28, -61, -118, -41], "600 K": [-24, -34, -105, -68], "900 K": [-13, -18, -60, -85]}, "seebeck_coefficient_with_scattering_by_density_of_states_microvolt_per_K": {"300 K": [-55, -59, -47, -33], "600 K": [-33, -37, -60, -57], "900 K": [-31, -33, -51, -67]}, "seebeck_coefficient_by_axis_microvolt_per_K": {"best conducting": {"300 K": [-182, -182, -127, -45], "600 K": [-166, -170, -173, -72], "900 K": [-142, -144, -158, -91]}, "second": {"300 K": [178, 152, -86, 3], "600 K": [160, 157, 83, -14], "900 K": [158, 157, 141, -19]}, "third": {"300 K": [94, 79, 37, -3], "600 K": [197, 194, 185, -21], "900 K": [242, 241, 238, -11]}}, "conductivity_over_relaxation_time_1e18_per_ohm_m_s": {"300 K": [2.4, 2.5, 6.6, 45], "600 K": [7.1, 7.2, 8.9, 44], "900 K": [13, 13, 14, 42]}, "conductivity_over_relaxation_time_by_axis_1e18_per_ohm_m_s": {"best conducting": {"300 K": [3.9, 4.7, 17, 130], "600 K": [12, 13, 20, 120], "900 K": [24, 24, 30, 120]}, "second": {"300 K": [2.7, 2.4, 3.0, 9.0], "600 K": [7.2, 6.9, 5.3, 8.5], "900 K": [12, 11, 9.5, 8.3]}, "third": {"300 K": [0.51, 0.49, 0.4, 0.76], "600 K": [1.9, 1.8, 1.3, 0.73], "900 K": [4.4, 4.3, 3.4, 1.2]}}, "undoped_seebeck_coefficient_microvolt_per_K": {"300 K": -24, "600 K": -23, "900 K": -13}, "undoped_seebeck_coefficient_with_scattering_by_density_of_states_microvolt_per_K": {"300 K": -54, "600 K": -32, "900 K": -31}, "undoped_seebeck_coefficient_by_axis_microvolt_per_K": {"best conducting": {"300 K": -182, "600 K": -166, "900 K": -142}, "second": {"300 K": 180, "600 K": 160, "900 K": 158}, "third": {"300 K": 96, "600 K": 197, "900 K": 242}}, "undoped_conductivity_over_relaxation_time_1e18_per_ohm_m_s": {"300 K": 2.4, "600 K": 7.1, "900 K": 13}, "undoped_conductivity_over_relaxation_time_by_axis_1e18_per_ohm_m_s": {"best conducting": {"300 K": 3.9, "600 K": 12, "900 K": 24}, "second": {"300 K": 2.7, "600 K": 7.3, "900 K": 12}, "third": {"300 K": 0.51, "600 K": 1.9, "900 K": 4.4}}, "undoped_carriers_of_each_sign_per_cm3": {"300 K": 2e+19, "600 K": 7.1e+19, "900 K": 1.5e+20}, "fermi_level_above_the_conduction_band_bottom_eV": {"300 K": [0.02, 0.03, 0.09, 0.29], "600 K": [0.03, 0.03, 0.07, 0.28], "900 K": [0.03, 0.03, 0.06, 0.27]}, "conductivity_mass_in_electron_masses": {"300 K": [0.38, 0.38, 0.44, 0.62], "600 K": [0.48, 0.48, 0.5, 0.65], "900 K": [0.56, 0.56, 0.57, 0.68]}, "seebeck_mass_in_electron_masses": {"300 K": [0.83, 0.84, 1.0, 1.4], "600 K": [1.1, 1.1, 1.1, 1.2], "900 K": [1.1, 1.1, 1.1, 1.1]}, "highest_power_factor_over_relaxation_time_1e10_W_per_m_K2_s": {"300 K": 10, "600 K": 26, "900 K": 34}, "doping_at_that_power_factor_per_cm3": {"300 K": 2e+20, "600 K": 5e+20, "900 K": 7e+20}, "seebeck_coefficient_at_that_power_factor_microvolt_per_K": {"300 K": -97, "600 K": -104, "900 K": -104}, "with_a_coefficient_of_at_least_100_microvolt_per_K": {"highest_power_factor_over_relaxation_time_1e10_W_per_m_K2_s": {"300 K": 10}, "doping_at_that_power_factor_per_cm3": {"300 K": 2e+20}, "seebeck_coefficient_at_that_power_factor_microvolt_per_K": {"300 K": -101}}, "gap_of_these_bands_eV": 0.01}, "structure": {"cell": {"a": 13.067, "b": 3.547, "c": 6.202, "beta": 118.35}, "sites": [["Sc", "2a", 0, 0, 0], ["Nb", "2d", 0, 0.5, 0.5], ["S", "4i", 0.1253, 0, 0.7814], ["S", "4i", 0.3767, 0, 0.6943]], "relaxed_in": "r²SCAN+rVV10", "starting_structure": "a calculated one from the Alexandria database"}, "ground_state": {"method": "r²SCAN+rVV10", "program": "dft", "energy_above_hull_meV_per_atom": 78, "magnetic_order": "none"}, "notes_on_the_results": {"notes": ["The undoped crystal's own electrons and holes change the coefficient by 10 μV/K or more up to 10¹⁹ per cm³ at 300 K, up to 10²⁰ at 600 K and up to 10²⁰ at 900 K, and the second set's often at heavier doping and lower temperature too. Those values hang on the gap, and on giving electrons and holes the same relaxation time. r²SCAN usually makes a gap too narrow. HSE06 gives these bands a gap of 0.32 eV.", "The bands have next to no gap or overlap, against a gap or overlap of under 0.05 eV without spin–orbit coupling. A narrow gap or an overlap can change much with the method, and these results with it.", "Within 0.3 eV of their bottom, the conduction bands have minima at Γ (one valley).", "If the real crystal has a gap, even HSE06 may leave it too narrow or closed, since the structure was relaxed without one, which can move the bonds that set it.", "The values without an axis are for grains of all orientations side by side. In so low a symmetry the axes are the conductivity's principal ones, which are found anew at each doping and temperature. It can conduct under 5% as well along the third as it does at best, so the coefficient there is of little use, and a few carriers of the other sign can set it.", "The highest power factor is sought among the dopings of 10¹⁷ to 10²¹ per cm³ that give the coefficient the carriers' own sign, and leave the Fermi level within 0.5 eV of the gap. At 300 K its coefficient is under 100 μV/K in size, so the carriers' own conduction of heat would leave a poor thermoelectric.", "The remaining notes are on the crystal's structure and ground state.", "The ground state's bands, in r²SCAN+rVV10, touch or overlap only slightly, and that functional can close a real gap."]}, "run_times": {"this_property": ["r²SCAN single point, 2 runs (6 atoms): 5 s (64 k-points) and 18 s (768 k-points) on 4 vCPUs (AMD EPYC).", "r²SCAN single point with band energies, 2 runs (6 atoms, 384 k-points): 10 s (bands at 483 k-points) and 21 s (bands at 1,711 k-points) on 16 vCPUs (AMD EPYC).", "r²SCAN single point with band energies (6 atoms, 384 k-points, bands at 13 k-points): 11 s on 4 vCPUs (AMD EPYC).", "r²SCAN+SOC single point with band energies, 3 runs (6 atoms, 432 k-points): from 17 s (bands at 85 k-points) to 25 s (bands at 205 k-points) on 16 vCPUs (Intel Xeon), summing to 65 s.", "BoltzTraP2, band interpolation and Boltzmann transport (6 atoms, 6 bands, 516 irreducible k-points): 6 s on 4 vCPUs (Intel Xeon).", "BoltzTraP2, band interpolation and search for valleys (6 atoms, 6 bands, 516 irreducible k-points): 5 s on 4 vCPUs (Intel Xeon).", "Together these used 29 vCPU-minutes."]}}